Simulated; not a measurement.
{"step": "H in the N vacancy → the vacancy + H on a nearby anion, in a cell of charge +2", "site": "a vacancy of N", "place": "1.7 Å into the GaN from interface 1, GaN(1-100) under SiO₂", "stack": "SiO₂ on GaN(1-100)", "series": ["the reactions of one N vacancy (at N130, a vacancy of N) in a stack of SiO₂ on GaN(1-100), by the reagent", "the step H in the N vacancy → the vacancy + H on a nearby anion, in a cell of charge +2, at the N vacancy of GaN in a stack of SiO₂ on GaN(1-100), by its depth at interface 1, GaN(1-100) under SiO₂"], "model": "The clean cell has 269 atoms and is 12.7 × 10.4 Å in the plane. It repeats 13 Å of GaN and 12 Å of amorphous SiO₂, with no vacuum. In the plane the GaN has r²SCAN's lattice constant (a = 3.184 Å). The film is one small, fully bonded network of about 2.2 g/cm³, which stands in for the glass. Each face has seven Ga–O and seven N–Si bonds to the film. The cell is one of 48 networks that were annealed by switching bonds under a model of springs, with four H atoms on chosen sorts of site. The learned potential PET-MAD relaxed the lowest, and r²SCAN chose among eight for a low energy, a clean gap, a small field in the channel and a usual density. The cell was aged until 47 anneals and pushes with PET-MAD proposed nothing that r²SCAN put 0.01 eV lower. r²SCAN then relaxed its atoms and its period. A real interface has many local structures, and this is only one.", "method": "Plane-wave PAW DFT in our DFT code, with waves that fade out about a cutoff of 510 eV and end at 561, the one k-point (¼, ¼, ¼) and 0.01 eV of Gaussian smearing. A model of springs sketched routes for this step, with its possible partners and the sides from which they meet. A learned potential followed those, and proposed 4 routes. The meta-GGA r²SCAN took a single point at each one's top, and relaxed the ends of the lowest 3, with all atoms free in a fixed lattice. It ran a climbing-image nudged elastic band of five inner images on 1 of them. The screened hybrid HSE06 then relaxed that route's ends and band again. The values in the double range-separated hybrid HISS are single points on HSE06's structures. A charge's periodic images are removed by this study's own solution of Komsa and Pasquarello's model for layered dielectrics. A band edge is the bulk's in the same functional, lined up by the potential in its layer. Every functional's start, top and end were solved with a search for lower electronic states. This is one step at one site of one model, and another mechanism can be lower. The energies have no vibrations, tunnelling or temperature.", "known_errors": "Against 10 measured activation energies of H₂'s reaction with dangling bonds and of the H's loss, with zero-point terms, HSE06 was 0.35 eV off on average (16% of their size). That missed our marks, but beat predicting no change between like cases. The others' mean misses were: HISS 0.36 eV (17%), r²SCAN 0.39 eV (18%). At the Si and Ge of a channel, its barriers counted from H₂ in the gas were on average 0.33 eV too low (21%), and its energies to free an H atom 0.48 eV too high (18%). Some of the measured barriers count from H₂ dissolved in the oxide, which could move that first error by 0.1 eV (6%) either way. Those are all in Si, SiGe, SiC or SiO₂, and no other material's, passivant's or step's energy was checked. In 162 cases drawn at random, a wider search from another seed found a top over 0.1 eV lower in r²SCAN for 11, by up to 1.05 eV (65% of its barrier). In 124 cases, VASP's r²SCAN barrier on the same structures differed by 0.01 eV on average (0.9%).", "notes": ["In r²SCAN an atom over 5 Å away moves by over 0.4 Å between the ends, so the energies may include a change in the stack itself."], "conventions": "The reaction energy is the end's less the start's. Each is this route's own local minimum, with the reactants or the products side by side, and their lowest form can lie well under it. Atoms keep their numbers in the clean stack, but for added ones and the site's own H, which follow those, and z runs across the layers. Each near atom is given in one periodic image, so a bond may cross the cell's edge. An IAO charge is an atom's charge in our DFT code's intrinsic atomic orbitals. This thin cell's gap is wider than the bulk's, so it can hold a carrier on atoms that it would leave in a thick layer.", "bonds_in_HSE06": {"broken": ["Ga117–H270", "Ga129–H270", "Ga147–O227"], "formed": ["O266–H270"]}, "barrier_eV": {"HSE06": 1.71, "HISS": 1.96, "r²SCAN": 1.7}, "reverse_barrier_eV": {"HSE06": 1.71, "HISS": 1.85, "r²SCAN": 1.61}, "reaction_energy_eV": {"HSE06": -0.01, "HISS": 0.11, "r²SCAN": 0.09}, "agreement_of_the_functionals": {"spread_of_the_barrier": "0.26 eV, or 15% of HSE06's barrier", "all_give_the_reaction_energy_one_sign": false}, "paths": {"HSE06": {"distance_along_it_angstrom": [0.0, 1.7, 3.1, 4.46, 5.57, 6.34, 7.75], "uncorrected_energy_eV": [0.0, 0.06, 1.69, 0.59, 0.15, 0.09, -0.07], "lengths_angstrom": {"Ga117–H270": [1.81, 1.83, 2.91, 3.91, 4.49, 4.44, 5.19], "Ga129–H270": [1.78, 1.8, 1.99, 2.87, 3.32, 3.26, 4.05], "Ga147–O227": [2.18, 3.13, 3.52, 3.65, 3.56, 3.53, 3.78], "Ga147–H270": [3.16, 2.58, 2.15, 2.35, 2.66, 2.38, 2.56], "O266–H270": [3.22, 3.26, 2.59, 1.71, 1.56, 1.06, 0.97]}}, "r²SCAN": {"distance_along_it_angstrom": [0.0, 1.68, 3.13, 4.68, 5.8, 6.29, 7.85], "uncorrected_energy_eV": [0.0, 0.07, 1.69, 0.5, 0.25, 0.27, 0.03], "lengths_angstrom": {"Ga117–H270": [1.8, 1.82, 2.92, 4.09, 4.52, 4.39, 5.19], "Ga129–H270": [1.77, 1.78, 1.99, 3.03, 3.38, 3.23, 4.06], "Ga147–O227": [2.17, 3.08, 3.52, 3.65, 3.51, 3.53, 3.78], "Ga147–H270": [3.16, 2.62, 2.13, 2.41, 2.7, 2.48, 2.56], "O266–H270": [3.25, 3.3, 2.58, 1.61, 1.62, 1.32, 0.97]}}}, "hydrogen's_vibrations_in_r²SCAN": {"moving_atoms_with_all_others_held": ["H270"], "harmonic_modes_per_cm": {"start": [710, 1006, 1281], "top": ["1231i", 962, 1136], "end": [411, 1030, 3534]}, "zero_point_energy_to_add_eV": {"barrier": {"H": -0.056, "D": -0.039}, "reverse_barrier": {"H": -0.178, "D": -0.126}, "reaction_energy": {"H": 0.123, "D": 0.087}}}, "rates": {"about": "Estimates as (kT/h) exp(−barrier/kT), with any zero-point term above, and with no entropy or tunnelling. They are for atoms that already lie as at that end, so the supply of a reactant isn't in them. A barrier under 0.15 eV has none, nor has a path with no top between its ends, or an end that is held or that lies over a dip. The isotope ratio is from the harmonic partition functions of the modes above. An error of 0.1 eV is a factor of 18 at 125 °C, and of 6 at 400 °C.", "forward at 125 °C": {"log10_per_second": {"HSE06": -8.0, "HISS": -11.2, "r²SCAN": -7.9}, "spread_in_decades": 3.3, "rate_over_that_with_D_for_every_moving_H": 1.7}, "forward at 400 °C": {"log10_per_second": {"HSE06": 0.8, "HISS": -1.1, "r²SCAN": 0.8}, "spread_in_decades": 1.9, "rate_over_that_with_D_for_every_moving_H": 1.5}, "reverse at 125 °C": {"log10_per_second": {"HSE06": -6.5, "HISS": -8.2, "r²SCAN": -5.2}, "spread_in_decades": 3.0, "rate_over_that_with_D_for_every_moving_H": 5.2}, "reverse at 400 °C": {"log10_per_second": {"HSE06": 1.7, "HISS": 0.6, "r²SCAN": 2.4}, "spread_in_decades": 1.8, "rate_over_that_with_D_for_every_moving_H": 2.8}}, "electrons_in_HSE06": {"gap of GaN, eV": 3.21, "start": {"iao_charges": {"H270": -0.16, "Ga117": 0.79, "Ga147": 1.04, "Ga153": 1.01, "Ga129": 0.81, "O266": -0.83}, "localised orbitals over the valence edge of GaN": [{"eV": 3.09, "spin": "both", "filling": 0.0, "largest_shares": {"H270": 0.09, "Ga153": 0.08, "N155": 0.06, "N119": 0.06}}]}, "top": {"iao_charges": {"H270": 0.17, "Ga117": 0.75, "Ga147": 0.86, "Ga153": 1.01, "Ga129": 0.62, "O266": -0.84}, "localised orbitals over the valence edge of GaN": [{"eV": 3.09, "spin": "both", "filling": 0.0, "largest_shares": {"Ga117": 0.1, "H270": 0.08, "Ga129": 0.06, "N119": 0.06}}]}, "end": {"iao_charges": {"H270": 0.45, "Ga117": 0.66, "Ga147": 0.68, "Ga153": 0.98, "Ga129": 0.69, "O266": -0.72}, "localised orbitals over the valence edge of GaN": [{"eV": 2.83, "spin": "both", "filling": 0.0, "largest_shares": {"Ga129": 0.19, "Ga153": 0.09, "Ga147": 0.09, "Ga117": 0.06}}]}}, "ends_in_HSE06": {"start": [{"atom": "H270", "bonds_angstrom": {"Ga129": 1.779, "Ga117": 1.807}, "bond_angles_degrees": [124.5]}, {"atom": "Ga117", "bonds_angstrom": {"H270": 1.807, "N98": 1.908, "N103": 1.911, "N119": 1.933}, "bond_angles_degrees": [102.0, 103.5, 109.8, 113.2, 113.2, 114.0]}, {"atom": "Ga147", "bonds_angstrom": {"O266": 1.757, "N142": 1.936, "N148": 1.948, "O227": 2.175}, "bond_angles_degrees": [86.4, 93.4, 109.4, 115.1, 117.3, 126.9]}, {"atom": "Ga153", "bonds_angstrom": {"O260": 1.736, "N135": 1.877, "N155": 1.914}, "bond_angles_degrees": [116.2, 121.3, 122.4]}, {"atom": "Ga129", "bonds_angstrom": {"H270": 1.779, "N115": 1.865, "N151": 1.889, "N146": 1.926}, "bond_angles_degrees": [104.2, 108.3, 109.2, 110.5, 110.6, 113.8]}, {"atom": "O266", "bonds_angstrom": {"Si171": 1.594, "Ga147": 1.757}, "bond_angles_degrees": [132.9]}], "end": [{"atom": "H270", "bonds_angstrom": {"O266": 0.97}}, {"atom": "Ga117", "bonds_angstrom": {"N98": 1.929, "N103": 1.93, "N119": 1.948}, "bond_angles_degrees": [109.8, 110.3, 114.0]}, {"atom": "Ga147", "bonds_angstrom": {"N142": 1.919, "N148": 1.966, "O266": 2.021}, "bond_angles_degrees": [97.8, 108.2, 108.9]}, {"atom": "Ga153", "bonds_angstrom": {"O260": 1.762, "N135": 1.868, "N155": 1.907}, "bond_angles_degrees": [117.9, 118.9, 122.8]}, {"atom": "Ga129", "bonds_angstrom": {"N115": 1.875, "N151": 1.907, "N146": 1.959}, "bond_angles_degrees": [106.3, 108.0, 111.7]}, {"atom": "O266", "bonds_angstrom": {"H270": 0.97, "Si171": 1.702, "Ga147": 2.021}, "bond_angles_degrees": [112.6, 116.4, 119.7]}]}, "near_atoms_in_HSE06_angstrom": {"start": {"H270": [-0.31, 0.0, -1.17], "O260": [0.94, -0.1, 1.44], "Ga129": [-0.32, -1.77, -1.01], "Ga147": [-2.57, 0.99, 0.8], "Ga153": [1.71, 1.03, 0.36], "O266": [-1.69, -0.21, 1.73], "N151": [1.25, -2.29, -0.12], "Ga117": [-0.3, 0.88, -2.75], "Si171": [-1.62, -1.8, 1.66], "N146": [-1.85, -2.35, 0.01], "O244": [-0.17, -2.32, 2.16], "N148": [-2.01, 2.83, 0.44], "Ga131": [-0.32, 3.44, -0.53], "N142": [-3.54, 0.3, -0.72], "N115": [-0.32, -2.39, -2.77], "N119": [-0.28, 2.79, -2.43], "N103": [1.28, 0.25, -3.6], "Ga141": [-3.49, -1.65, -0.81], "N98": [-1.9, 0.25, -3.57], "Ga126": [-3.47, 0.91, -2.6], "O212": [-1.57, 2.96, 3.21], "O224": [-2.77, -2.56, 2.47], "Si183": [-2.3, 3.7, 2.0], "Ga143": [-3.48, 3.52, -0.8], "Ga159": [-5.16, 0.98, 0.17], "O240": [-1.46, -1.89, 4.65], "O227": [-4.41, 0.71, 1.93]}, "top, those over 0.1 Å from the start": {"H270": [0.0, 0.0, 0.0], "O260": [0.73, -0.04, 1.11], "Ga129": [-0.37, -1.67, -1.03], "Ga147": [-1.97, 0.84, 0.22], "Ga153": [2.11, 1.02, 0.6], "O266": [-1.97, -0.22, 1.67], "Si171": [-1.75, -1.8, 1.64], "O244": [-0.26, -2.21, 2.16], "N148": [-1.84, 2.76, 0.32], "Ga131": [-0.19, 3.45, -0.56], "N142": [-3.48, 0.28, -0.8], "O212": [-1.43, 2.85, 3.17], "O224": [-2.85, -2.64, 2.43], "Si183": [-2.17, 3.54, 1.94], "Ga159": [-5.01, 0.96, 0.23], "O240": [-1.7, -1.87, 4.62], "O227": [-4.98, 0.55, 2.0]}, "end, those over 0.1 Å from the start": {"H270": [-1.42, 0.32, 2.37], "O260": [0.85, 0.0, 1.4], "Ga129": [-0.34, -1.63, -1.01], "Ga147": [-1.76, 0.83, -0.11], "O266": [-1.84, -0.17, 1.64], "O244": [-0.18, -2.2, 2.21], "N148": [-1.83, 2.76, 0.27], "Ga131": [-0.21, 3.52, -0.59], "N142": [-3.47, 0.28, -0.81], "O212": [-1.46, 2.76, 3.13], "Si183": [-2.18, 3.51, 1.9], "Ga159": [-5.0, 0.96, 0.23], "O240": [-1.64, -1.78, 4.63], "O227": [-4.89, 0.55, 2.0]}}, "run_times": ["r²SCAN relaxation in our DFT code (269 atoms): 61 s on 16 vCPUs (AMD EPYC).", "r²SCAN single point with a search for lower states in our DFT code, 4 runs (269 atoms): 144 to 371 s each on 16 vCPUs (AMD EPYC, Intel Xeon).", "sketches of the reaction's routes from a model of springs: 4 s on 2 vCPUs (AMD EPYC).", "searches for saddles and their ends with a learned potential, and not DFT (269 atoms): 38 s on one shared H100.", "r²SCAN single point in our DFT code, 4 runs (269 atoms): 52 to 141 s each on 16 vCPUs (AMD EPYC 9755, AMD EPYC 9R45, Intel Xeon 6975P-C).", "r²SCAN relaxation of a reaction's end in our DFT code, 6 runs (269 atoms): 161 to 332 s each on 16 vCPUs (AMD EPYC, Intel Xeon 6975P-C).", "r²SCAN elastic band in our DFT code (269 atoms): 2,157 s on 16 vCPUs (Intel Xeon).", "HSE06 relaxation in our DFT code (269 atoms): 459 s on 16 vCPUs (AMD EPYC).", "HSE06 single point with a search for lower states in our DFT code (269 atoms): 43 s on one H200.", "HSE06 relaxation of a reaction's end in our DFT code, 2 runs (269 atoms): 425 to 785 s each on 16 vCPUs (AMD EPYC, Intel Xeon).", "HSE06 elastic band in our DFT code (269 atoms): 3,456 s on 32 vCPUs (AMD EPYC).", "HSE06 single point with a search for lower states in our DFT code, 3 runs (269 atoms): 794 to 849 s each on 32 vCPUs (AMD EPYC).", "HISS single point with a search for lower states in our DFT code, 3 runs (269 atoms): 748 to 951 s each on 32 vCPUs (AMD EPYC).", "HISS single point with a search for lower states in our DFT code (269 atoms): 66 s on one H200.", "r²SCAN displacements of hydrogen in our DFT code, 3 runs (269 atoms): 241 to 450 s each on 16 vCPUs (Intel Xeon)."]}